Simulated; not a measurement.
{"formula": "RbPmMgBr6", "space_group": "P-31c", "property": "Bader charges", "method": {"name": "r²SCAN+rVV10, with Bader's analysis of the density", "program": "our DFT code", "known_error": "In our tests on ten compounds of lanthanides with 4f in the core, our DFT code's charge on the lanthanide was 0.03 to 0.08 e higher than VASP's, and no other element's differed by more."}, "notes": ["A Bader charge is not an oxidation state: in a salt it's usually smaller, and in an alloy it also counts how the atoms share the space.", "Our own script averages the atoms' charges, and gives any maximum of the density on a bond between two like atoms of a non-metal or metalloid to those atoms.", "The remaining notes are on the crystal's structure and ground state.", "Pm is calculated as trivalent, with its 4f electrons held in the core, so their moment and levels are left out. Its PAW file is pslibrary's, regenerated with an added f projector that was set by agreement with VASP.", "The gap in r²SCAN+rVV10 is usually too narrow, but the 4f levels that are left out, above all Pr's and Tb's, can really lie inside a wide gap, and make the real one narrower still."], "structure": {"cell": {"a": 7.215, "c": 14.401}, "sites": [["Rb", "2b", 0, 0, 0], ["Pm", "2c", "1/3", "2/3", 0.25], ["Mg", "2d", "2/3", "1/3", 0.25], ["Br", "12i", 0.0196, 0.3845, 0.639]], "relaxed_in": "r²SCAN+rVV10", "starting_structure": "a calculated one from the Alexandria database"}, "values": {"mean_charges_e": {"Rb": 0.86, "Pm": 2.05, "Mg": 1.72, "Br": -0.77}, "mean_basin_volumes_Å3": {"Rb": 29.6, "Pm": 18.9, "Mg": 6.0, "Br": 43.1}}, "ground_state": {"method": "r²SCAN+rVV10", "program": "our DFT code", "energy_above_hull_meV_per_atom": 53, "magnetic_order_without_4f_moments": "none"}, "notes_on_the_results": {"notes": ["The basins leave out 4% of the cell, where the density is under 0.001 electrons per bohr³."]}, "run_times": {"this_property": ["Our DFT code, r²SCAN+rVV10 single point with Bader charges (18 atoms, 75 k-points): 12 s on 16 vCPUs (Intel Xeon)."]}}